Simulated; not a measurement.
{"formula": "TlBi2NpO8", "space_group": "C2/m", "property": "spin–orbit splittings at the band edges", "method": {"name": "r²SCAN with spin–orbit coupling", "program": "dft", "known_error": "In our tests on 11 semiconductors with no atom heavier than tellurium, r²SCAN's split-off energies were typically 5% under the measured ones (in Carrier and Wei, arXiv:cond-mat/0403409), while its gaps are usually too narrow, and its spin splittings have had only one test against measurement (Sakano et al., arXiv:1205.3005)."}, "notes": ["The bands, and so the gap, were made self-consistent with spin–orbit coupling, with no atom moved.", "The crystal has an inversion, which with time reversal keeps every level twofold, so no band's spins are split.", "Coordinates of k are in the reciprocal axes of the conventional cell.", "The remaining notes are on the crystal's structure and ground state.", "The ground state's two gaps alone don't show whether spin–orbit coupling has inverted the bands.", "Where empty 5f levels set the gap, that in r²SCAN can be far narrower than a hybrid functional's, and we haven't tested it against measurement.", "With spin–orbit coupling a gap in r²SCAN is usually too narrow, unless the bands are inverted, so it needn't be nearer the real one than the gap without."], "caution": "Some of these results are doubtful; see the notes after them.", "values": {"r²SCAN_gap_without_the_coupling_eV": 0.24, "r²SCAN_gap_with_the_coupling_eV": 0.11, "valence_top_at": "near k = (0.01, 0.68, 0)", "conduction_bottom_at": "zone-boundary point k = (0, 0, 0.5)", "valence_spin_splitting_meV": 0, "valence_spin_splitting_coefficient_α_eV_Å": 0, "conduction_spin_splitting_meV": 0, "conduction_spin_splitting_coefficient_α_eV_Å": 0}, "structure": {"cell": {"a": 7.47, "b": 6.994, "c": 7.349, "beta": 91.97}, "sites": [["Tl", "2a", 0, 0, 0], ["Bi", "4i", 0.4799, 0, 0.7501], ["Np", "2c", 0, 0, 0.5], ["O", "4g", 0, 0.2892, 0], ["O", "4h", 0, 0.2927, 0.5], ["O", "4i", 0.1663, 0, 0.3144], ["O", "4i", 0.1943, 0, 0.7253]], "relaxed_in": "r²SCAN", "starting_structure": "a calculated one from the Alexandria database"}, "ground_state": {"method": "r²SCAN", "program": "dft", "energy_above_hull_meV_per_atom": 106, "magnetic_order": "none"}, "notes_on_the_results": {"notes": ["In so narrow a gap the coupling may have inverted the bands, which this calculation doesn't check.", "Without the coupling, neither edge is a threefold level that lies clear of the other bands, so no split-off energy is given."]}, "run_times": {"this_property": ["r²SCAN+SOC single point with band energies (12 atoms, 72 k-points, with a search for the band edges over many further k-points): 72 s on 16 vCPUs (AMD EPYC)."]}}